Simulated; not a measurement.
{"formula": "Sc2RuRh", "space_group": "Fm-3m", "property": "orbital make-up of the electronic states", "method": {"name": "r²SCAN, with Löwdin's projections of the states", "program": "our DFT code", "known_error": "In our tests on 61 crystals, our DFT code and VASP agreed within 0.05 eV on a centre and 1 point on a share nine times in ten, but another choice of orbitals often changes a share by 10 to 60% of itself, and typically moves a centre by 0.1 eV, or by 0.3 for an early metal's d and 0.7 for a metal's p."}, "notes": ["Our DFT code projects the states on free atoms' orbitals, made orthogonal by Löwdin's method, and our own script averages over energy, so counts and shares are approximate.", "A shell's centre is the mean energy of the middle 80% of its filled states, over all its element's atoms, and its marks are the means around their 10% and 90% points. Its count includes its share of the bonds, so a formally empty shell has one too.", "Energies are from the Fermi level, and states are counted down to −12 eV, or −17 for Sc 3d. A shell may have gaps between its marks, so its centre is a mean and needn't be a level. Weight in a distant band can pull a mark far out, and the centre too.", "Densities of states are of both spins, and are converged to about 5%, except beside narrow peaks and in dips. Those at the Fermi level are averaged over about 0.1 eV, so beside a steep edge they take in its tail.", "The rest of the states lies in shells that aren't named, such as most elements' outer s, or in no orbital, as between the atoms. Most metals' empty p shells aren't projected on, so their neighbours' counts and shares take in part of that weight.", "The d shell of Sc is wide enough to take in part of the neighbours' states, so its weight in the filled states and at the Fermi level can be too high."], "values": {"filled_shells": {"Sc 3d": {"electrons_per_atom": 1.8, "centre_eV": -2.09, "lower_mark_eV": -3.6, "upper_mark_eV": -0.5}, "Ru 4d": {"electrons_per_atom": 7.6, "centre_eV": -1.75, "lower_mark_eV": -3.3, "upper_mark_eV": -0.8}, "Rh 4d": {"electrons_per_atom": 8.4, "centre_eV": -2.56, "lower_mark_eV": -3.5, "upper_mark_eV": -1.1}}, "states_at_the_fermi_level_per_eV_per_atom": 0.47, "mean_states_per_eV_per_atom_in_ranges_from_the_fermi_level": {"−1.5 to 0 eV": 1.21, "−0.3 to 0 eV": 0.51, "0 to 0.3 eV": 0.41, "0 to 1.5 eV": 0.36}, "shares_at_the_fermi_level_percent": {"Sc 3d": 42, "Ru 4d": 18, "Rh 4d": 11, "the rest": 29}, "states_at_the_fermi_level_per_eV_per_atom_of_its_element": {"Sc 3d": 0.39, "Ru 4d": 0.34, "Rh 4d": 0.2}}, "structure": {"cell": {"a": 6.396}, "sites": [["Sc", "8c", 0.25, 0.25, 0.25], ["Ru", "4a", 0, 0, 0], ["Rh", "4b", 0.5, 0.5, 0.5]], "relaxed_in": "r²SCAN", "starting_structure": "a calculated one from the Materials Project"}, "ground_state": {"method": "r²SCAN", "program": "our DFT code", "energy_above_hull_meV_per_atom": 0, "magnetic_order": "none"}, "notes_on_the_results": {"notes": ["Within 1.5 eV of the Fermi level the density of states, per eV and atom and averaged over about 0.1 eV, is highest (2.35) at −1.35 eV. It stays above half of that from −1.73 to −0.78 eV, which reaches beyond those 1.5 eV. Within 1.5 eV of the Fermi level it is lowest (0.18) at +0.60 eV."]}, "run_times": {"this_property": ["Our DFT code, r²SCAN single point with density of states (4 atoms, 10×10×10 k-mesh, 18×18×18 k-mesh for the density of states): 12 s on 4 vCPUs (AMD EPYC)."]}}